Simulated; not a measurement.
{"formula": "V2CrPt9", "space_group": "P4/mmm", "property": "relaxed structure and formation energy", "method": {"name": "r²SCAN", "program": "our DFT code", "known_error": "On magnetic metals in our tests, it missed measured formation enthalpies by 0.08 eV per atom and volumes by 2% on average. Its competing phases and elements may have used any of our builds. Put on one zero, their energies agreed within 0.13 meV per atom in nine of ten, but about one magnetic run in fifty ended in another state."}, "notes": ["A learned potential took the relaxation's first steps, and DFT finished it. No distortion of lower symmetry was looked for, except any that an order of spins or orbitals brings, so the crystal may be unstable against one.", "The values with spin–orbit coupling rest on a further run, with no atom moved and the spins started along c. All the others leave it out. In our tests on six compounds, our DFT code and VASP differed by 0.01 eV per atom on average in the coupling's effect on the formation energy.", "The hull is built from a list of measured and predicted phases of these elements, in the same method. Most of those were relaxed by a learned potential and then loosely by DFT, which in a few left the potential's cell as it was.", "In our tests the cohesive energies of 22 transition metals missed by 0.4 eV per atom on average, and a compound carries its elements' errors in proportion.", "The states at the Fermi level are averaged over about 0.1 eV.", "A label such as Pt1 counts that element's sites, in the structure's order.", "The formation energy is relative to bcc V, antiferromagnetic bcc Cr and fcc Pt.", "Our list of phases has no other structure of this formula, so none was compared.", "r²SCAN puts the magnetic metals Cr, Fe and Co too low in energy beside many of their compounds, so one that has been made can seem unstable, most of all where that element is among its competing phases. In our tests, the formation energies of CoSb, Co₂P, Zr₂Co, HfCo₂, FeGe, FeSi and Cr₃Si lay about 0.1 to 0.2 eV per atom above measured ones, but those of Pt's alloys with Cr or Fe (CrPt₃, FePt, FePt₃ and Fe₃Pt) lay about as far below.", "r²SCAN can give a metal moments that are too large, or that the real one lacks, and can choose the wrong order."], "caution": "Some of these results are doubtful; see the notes after them.", "structure": {"cell": {"a": 3.891, "c": 11.72}, "sites": [["V", "2g", 0, 0, 0.3296], ["Cr", "1a", 0, 0, 0], ["Pt", "1c", 0.5, 0.5, 0], ["Pt", "2e", 0, 0.5, 0.5], ["Pt", "2h", 0.5, 0.5, 0.3349], ["Pt", "4i", 0, 0.5, 0.1699]], "relaxed_in": "r²SCAN", "before_relaxation": {"source": "a calculated one from the Alexandria database", "space_group": "P4/mmm", "cell": {"a": 3.918, "c": 11.771}, "sites": [["V", "2g", 0, 0, 0.3295], ["Cr", "1a", 0, 0, 0], ["Pt", "1c", 0.5, 0.5, 0], ["Pt", "2e", 0, 0.5, 0.5], ["Pt", "2h", 0.5, 0.5, 0.335], ["Pt", "4i", 0, 0.5, 0.1699]]}}, "values": {"formation_energy_eV_per_atom": -0.474, "energy_above_hull_meV_per_atom": 0, "cohesive_energy_eV_per_atom": 5.8, "band_gap_eV": 0.0, "states_at_fermi_level_per_eV_per_atom": 0.89, "unenhanced_sommerfeld_coefficient_mJ_per_K2_per_mol_of_atoms": 2.11, "density_g_per_cm3": 17.87, "volume_Å3_per_atom": 14.79, "magnetic_order": "ferromagnetic", "kind_of_order_is_decided_in_this_method": false, "net_moment_μB_per_formula_unit": 5.49, "formation_energy_with_spin_orbit_eV_per_atom": -0.459, "band_gap_with_spin_orbit_eV": 0.0, "states_at_fermi_level_with_spin_orbit_per_eV_per_atom": 0.9, "dimensions_of_bonding": 3, "is_polar": false, "nearest_neighbours_Å": {"V–Pt": 2.7, "Pt–Pt": 2.74, "Cr–Pt": 2.75}, "neighbours": {"V": "12 Pt (4 at 2.70, 4 at 2.75 and 4 at 2.79 Å) [cuboctahedron]", "Cr": "12 Pt (4 at 2.75 and 8 at 2.78 Å) [cuboctahedron]", "Pt1": "4 Cr at 2.75 Å and 8 Pt at 2.78 Å [cuboctahedron]", "Pt2": "8 Pt (4 at 2.74 and 4 at 2.75 Å) and 4 V at 2.79 Å [cuboctahedron]", "Pt3": "8 Pt at 2.74 Å and 4 V at 2.75 Å [cuboctahedron]", "Pt4": "2 V at 2.70 Å, 8 Pt (2 at 2.74, 4 at 2.75 and 2 at 2.78 Å) and 2 Cr at 2.78 Å [cuboctahedron]"}, "shortest_distances_of_other_pairs_Å": {"V–Cr": 3.86, "V–V": 3.89, "Cr–Cr": 3.89}, "lowest_mixture_of_other_formulas": [{"formula": "VCrPt6", "space_group": "P4/mmm", "share_of_atoms": 0.667, "formation_energy_eV_per_atom": -0.446, "structure_is_from": "Alexandria"}, {"formula": "VPt3", "space_group": "Pm-3m", "share_of_atoms": 0.333, "formation_energy_eV_per_atom": -0.524, "structure_is_from": "the Materials Project"}], "energy_above_that_mixture_meV_per_atom": -2}, "notes_on_the_results": {"notes": ["The relaxed crystal is itself among the listed phases, one from Alexandria.", "The magnetic order is undecided, since the lowest states are too close to rank with confidence."]}, "run_times": {"relaxation_and_ground_state": ["The learned potential PET-OMat, first guess at the structure, which DFT may not use (12 atoms): 9 s on 4 vCPUs (AMD EPYC).", "Our DFT code, r²SCAN single point, 4 runs (12 atoms, spin-polarised): from 14 s (50 k-points) to 40 s (256 k-points, light settings) on 4 vCPUs (AMD EPYC), summing to 1.9 min.", "Our DFT code, r²SCAN single point, 15 runs (spin-polarised): from 14 s (24 atoms, 128 k-points, light settings) to 82 s (48 atoms, 98 k-points, light settings) on 16 vCPUs (AMD EPYC), summing to 6.8 min.", "Our DFT code, r²SCAN relaxation, 4 runs (spin-polarised): from 16 s (12 atoms, 200 k-points, 4 steps) to 1.8 min (24 atoms, 270 k-points, 4 steps) on 16 vCPUs (AMD EPYC), summing to 4.3 min.", "Our DFT code, r²SCAN single point with band energies (12 atoms, 648 k-points, bands at 126 k-points, spin-polarised): 25 s on 16 vCPUs (AMD EPYC).", "Our DFT code, r²SCAN single point with density of states (12 atoms, 128 k-points, 1,024-point k-mesh for the density of states, spin-polarised): 18 s on 16 vCPUs (AMD EPYC).", "Our DFT code, r²SCAN+SOC single point with density of states (12 atoms, 128 k-points, 1,024-point k-mesh for the density of states): 60 s on 16 vCPUs (AMD EPYC).", "Together these used 3.6 vCPU-hours."]}}